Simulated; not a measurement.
{"title": "H₂O forming from OH and a neighbouring OH, on bare β-Ga₂O₃(010) (after 2 HBr)", "sort": "an anion's removal by a neighbour's proton", "process": "chemical etching, by neutral molecules or atoms in a vacuum, with no ions, light or solvent", "equation": "*OH + *OH → *O + H₂O(g)", "notation": "A star marks an atom that is bound to the rest of the solid, a dot a dangling bond, and (g) one molecule or atom in the gas.", "surface": "bare β-Ga₂O₃(010). The surface had already been through *Ga + *O + HBr(g) → *Ga–Br + *O–H. Then came *Ga + *O + HBr(g) → *Ga–Br + *O–H. Each earlier step gave the lowest such product that a search found, whatever its barrier. Their halogens were then tried in other places nearby, which gave no form over 0.1 eV lower.", "series": [{"series": "An anion takes a neighbour's proton and leaves (the earlier steps: 2 × HBr)", "what_changes": "the surface and its site", "here": "bare β-Ga₂O₃(010); OH"}], "method": {"slab": "The slab was cut from the bulk crystal, with 6 planes, of which the lowest 2 are held. Its back is bare and relaxed. For this record DFT relaxed all but the 40 held atoms of the slab's 124 (Ga₄₈H₂O₇₂Br₂), in a periodic cell of 11.59 by 12.21 Å at 104° (1.37 nm²) that is 22.5 Å high. The cell's sides and the held atoms' places were set beforehand, with our DFT code, another plane-wave PAW code.", "dft": "Plane-wave PAW DFT in VASP 6.6.1, with a cutoff of 500 eV, the Γ point alone, Gaussian smearing of 0.01 eV and a dipole correction. Each gas is one molecule in a box, at the same cutoff. The PAW datasets are VASP's Br_GW, Ga_d, H_GW and O_GW_new, whose projectors are applied in real space on slabs. Structures were converged on r²SCAN+rVV10's own forces, to 0.03 eV/Å unless a doubt says otherwise, by our optimiser, in which a learned potential only chooses the next point. Each energy is then a single point from a fresh start, with its total moment held at a whole number. Where a closed shell on a slab had orbitals that polarise easily, or a narrow gap, a start with opposed moments was tried too, and a triplet if that won, if the gap was narrow or, in r²SCAN+rVV10, if one atom had filled and empty levels close together. A molecule with a small gap was tried at other total moments. Other methods began from r²SCAN+rVV10's moments, and on a slab kept an open shell's total. The lowest state is given, and that search can miss a lower one. The values in HSE06-D3(BJ), rev-vdW-DF2 and RPBE are such single points on r²SCAN+rVV10's structures, and not those methods' own minima or saddles. RPBE has no dispersion term, so can put a state that dispersion binds, as it does a large adsorbed molecule, far too high. Short launches in RPBE start each run, seed its spins, and print the charges of r²SCAN+rVV10's orbitals, which they then hold still. Their energies and forces, of which VASP can warn, aren't used. HSE06's exact exchange is on VASP's coarser grid (PRECFOCK = Fast), which by an estimate puts about 1% of such cases off by 0.02 to 0.05 eV, or over 10% of a small value.", "search": "Paths were searched with the potential PET-MAD (PET-MAD-S 1.6, learned from r²SCAN without spin), with D3(BJ) added. From 2 choices of reacting atoms it relaxed 97 poses with the bonds half made, tried to climb from 4 of them to saddles, and drove the bonds from 10 other starts, and found 13 paths, repeats included. 5 of the lowest paths were then tried in DFT. The record gives the lowest, preferring those without side reactions. Each saddle has a negative curvature in DFT, and was followed down on both sides. A lower path, or another reaction altogether, may exist. Beside those counts, a second search from 24 new starts, with another learned potential, offered DFT two further paths. The path that is given came from it. The lowest product was also sought by a second search, from new starts.", "zero_point_terms": "They are harmonic, from the vibrations of 12 atoms at and around the reacting bonds, with all the others held. DFT's are from central differences of 0.03 Å, which soften the turning of an X–H, so that a free H₂'s or HF's reads up to about 200i cm⁻¹. "}, "known_errors": ["This sort of step hasn't been checked against measurements. Where 17 saddles from the same search were set against experiments, mostly for small molecules on silicon and metals, r²SCAN+rVV10's energy from the gas was off by 0.38 eV on average (70% of their mean size), and too low in 16. These checks, and any counts of repeated searches, are from calculations in our DFT code, another code. The quickest 26 of 28 steps that were searched afresh in both codes had the same sort of outcome, though in one a search found only a part of the path. Their r²SCAN+rVV10 barriers and other energies differed by a mean 0.018 eV (under 2%), and by at most 0.05 eV but for two reaction energies (0.13 and 0.28 eV), whose searches probably found different products. The other 2 weren't compared.", "In a random 44 steps with a whole barrier, a harder search from another seed moved that by a mean 0.04 eV (3%), and lowered no highest saddle by over 0.05 eV, but in two it found only a barrier 0.3 or 0.5 eV (5 or 48%) higher. Of eight with a partial or stray path, it lowered one by 1.05 eV (75% of those barriers' mean). Of 11 with no barrier, it gave a saddle in one. ", "Energies are electronic ones, extrapolated to no smearing, with no zero-point, thermal or entropy terms and no spin–orbit coupling. They hold for this slab and coverage, and the slab's size wasn't varied for this case.", "A surface that earlier steps prepared may not be in its lowest form. "], "doubts": ["Some of these results are doubtful; see the notes after them."], "reacting_bonds": {"mechanism_searched": "A proton moves from OH to OH, which leaves as H₂O.", "site_and_mechanism": "directly", "bonds_to_form": ["O113–H124"], "bonds_to_break": ["O111–H124"], "bonds_free_to_break_or_stay": ["O113–Ga101", "O113–Ga103"]}, "outcome": "One saddle was found on the path. The step's largest rise is from the surface before the step to the products apart. Once what leaves is taken away, Br121 moves by 1.4 Å and bonds to Ga101. No path with both motions was calculated, and one may rise higher.", "values": [{"quantity": "barrier, for a later part of the step", "definition": "The energy of the saddle less that of the surface before the step. The path itself starts 0.80 eV above the latter, and no barrier between those two was calculated.", "eV": {"r²SCAN+rVV10": 1.4, "HSE06-D3(BJ)": 1.43, "rev-vdW-DF2": 1.33, "RPBE": 1.57}, "agreement": "The slab's 3 methods with dispersion span 0.10 eV, or 7% of r²SCAN+rVV10's value.", "zero_point_term_to_add_eV": {"r²SCAN+rVV10": -0.03}}, {"quantity": "reverse barrier, for a part of the step", "definition": "The energy of the saddle less that of the path's end.", "eV": {"r²SCAN+rVV10": 0.37, "HSE06-D3(BJ)": 0.39, "rev-vdW-DF2": 0.37, "RPBE": 0.55}, "agreement": "The slab's 3 methods with dispersion span 0.02 eV, or 5% of r²SCAN+rVV10's value.", "zero_point_term_to_add_eV": {"r²SCAN+rVV10": -0.03}}, {"quantity": "largest rise", "definition": "Each method's own largest rise from one state to a later one, between the reactants and the products, among the states that it calculated. In r²SCAN+rVV10 it's from the surface before the step to the products apart.", "eV": {"r²SCAN+rVV10": 2.34, "HSE06-D3(BJ)": 2.27, "rev-vdW-DF2": 2.09, "RPBE": 1.85}, "agreement": "The slab's 3 methods with dispersion span 0.25 eV, or 11% of r²SCAN+rVV10's value.", "zero_point_term_to_add_eV": {"r²SCAN+rVV10": -0.11}}, {"quantity": "reaction energy", "definition": "The energy of the products apart less that of the surface before the step. It's negative where the step releases energy. The surface after was relaxed from this path's end, and may not be in its lowest form.", "eV": {"r²SCAN+rVV10": 2.34, "HSE06-D3(BJ)": 2.27, "rev-vdW-DF2": 2.09, "RPBE": 1.85}, "agreement": "The slab's 3 methods with dispersion agree on the sign, and span 0.25 eV, or 11% of r²SCAN+rVV10's value. RPBE, without dispersion, has the same sign as r²SCAN+rVV10.", "zero_point_term_to_add_eV": {"r²SCAN+rVV10": -0.11}}, {"quantity": "reaction energy before anything leaves", "definition": "The energy of the path's end less that of the surface before the step.", "eV": {"r²SCAN+rVV10": 1.03, "HSE06-D3(BJ)": 1.04, "rev-vdW-DF2": 0.95, "RPBE": 1.02}, "agreement": "The slab's 3 methods with dispersion agree on the sign, and span 0.09 eV, or 9% of r²SCAN+rVV10's value. RPBE, without dispersion, has the same sign as r²SCAN+rVV10.", "zero_point_term_to_add_eV": {"r²SCAN+rVV10": -0.01}}, {"quantity": "desorption energy of what leaves", "definition": "The energy of the products apart less that of the path's end. It includes the surface's relaxation afterwards, and no barrier to it was searched for.", "eV": {"r²SCAN+rVV10": 1.31, "HSE06-D3(BJ)": 1.23, "rev-vdW-DF2": 1.14, "RPBE": 0.83}, "agreement": "The slab's 3 methods with dispersion agree on the sign, and span 0.17 eV, or 13% of r²SCAN+rVV10's value. RPBE, without dispersion, has the same sign as r²SCAN+rVV10.", "zero_point_term_to_add_eV": {"r²SCAN+rVV10": -0.1}}], "notes": ["A separate search over sites and conformers found no product of this equation alone that lies more than 0.05 eV below this path's."], "states": {"about": "All of these are r²SCAN+rVV10's, unless a key names another method. An atom's number is its place in the cell, and a bonded neighbour is any atom within about 1.3 times the sum of the covalent radii, which at a saddle can be a mere contact. Energies count from the surface before the step, with any arriving gas far away. An imaginary wavenumber is from DFT's curvature along a direction that the optimiser's model gave, so its size is roughly a lower limit. Stiff vibrations are the harmonic ones above 1300 cm⁻¹, of the atoms around the reacting bonds alone. A slab's gap and edges are those of the whole thin slab at its k-points, surface states and underside included, so they aren't the material's own. Where a molecule has no bound empty level, its LUMO is a state of its box. The dipole is the whole cell's, and is positive where its positive end is on top. Bader's charges are from VASP's smooth valence density, in basins that critic2 found, and in tests lay up to 0.23 e from those of our DFT code (about 6% of Si's, and 10% of H's). ", "in_order": [{"state": "the surface before the step", "is": "a minimum", "energy_eV": 0.0, "lengths_Å": {"O113–H124": 3.18, "O111–H124": 0.97, "O113–Ga101": 1.92, "O113–Ga103": 1.97}, "stiff_vibrations_per_cm": [3445, 3767], "bonded_neighbours_Å": {"Ga101": "O110 1.76, O99 1.85, O113 1.92, O111 2.00", "Ga103": "O112 1.78, O97 1.87, O115 1.90, O113 1.97", "O111": "H124 0.97, Ga104 1.93, Ga101 2.00", "O113": "H122 0.98, Ga101 1.92, Ga103 1.97", "H124": "O111 0.97"}, "bader_charges_e": {"Ga101": 1.89, "Ga103": 1.9, "O111": -1.3, "O113": -1.3, "H124": 0.66}, "gap_eV": {"r²SCAN+rVV10": 1.86, "HSE06-D3(BJ)": 3.04}, "band_edges_from_the_vacuum_eV": {"r²SCAN+rVV10": {"highest_filled": -6.1, "lowest_empty": -4.23}, "HSE06-D3(BJ)": {"highest_filled": -6.91, "lowest_empty": -3.87}}, "dipole_e_Å": 0.18}, {"state": "the path's start", "is": "a minimum", "energy_eV": 0.8, "lengths_Å": {"O113–H124": 1.65, "O111–H124": 1.0, "O113–Ga101": 1.83, "O113–Ga103": 3.81}, "other_bonds_since_the_reactants": "Ga85–O111 and Ga101–Br121 formed, and Ga101–O111 parted"}, {"state": "the saddle", "is": "a saddle", "energy_eV": 1.4, "lengths_Å": {"O113–H124": 1.03, "O111–H124": 1.56, "O113–Ga101": 1.99, "O113–Ga103": 3.73}, "angles_deg": {"O111–H124–O113": 138, "Ga101–O113–H124": 88, "Ga103–O113–H124": 89}, "stiff_vibrations_per_cm": [1553, 2657, 3750], "bonded_neighbours_Å": {"Ga101": "O110 1.74, O99 1.83, O113 1.99, O111 2.34, Br121 2.75", "Ga103": "O112 1.74, O115 1.82, O97 1.84", "O111": "Ga104 1.83, Ga85 1.98, Ga101 2.34", "O113": "H122 0.97, H124 1.03, Ga101 1.99", "H124": "O113 1.03"}, "bader_charges_e": {"Ga101": 1.81, "Ga103": 1.8, "O111": -1.3, "O113": -1.27, "H124": 0.68}, "gap_eV": {"r²SCAN+rVV10": 1.93, "HSE06-D3(BJ)": 3.11}, "dipole_e_Å": 0.39, "other_bonds_since_the_reactants": "Ga85–O111 and Ga101–Br121 formed"}, {"state": "the path's end", "is": "a minimum", "energy_eV": 1.03, "lengths_Å": {"O113–H124": 0.97, "O111–H124": 2.97, "O113–Ga101": 1.99, "O113–Ga103": 3.08}, "stiff_vibrations_per_cm": [1551, 2996, 3753], "bonded_neighbours_Å": {"Ga101": "O110 1.75, O99 1.84, O111 1.90, O113 1.99", "Ga103": "O112 1.74, O115 1.82, O97 1.84", "O111": "Ga104 1.85, Ga101 1.90, Ga85 2.12", "O113": "H124 0.97, H122 1.01, Ga101 1.99", "H124": "O113 0.97"}, "bader_charges_e": {"Ga101": 1.85, "Ga103": 1.8, "O111": -1.26, "O113": -1.31, "H124": 0.68}, "gap_eV": {"r²SCAN+rVV10": 1.89, "HSE06-D3(BJ)": 3.06}, "dipole_e_Å": 0.3, "other_bonds_since_the_reactants": "Ga85–O111 formed"}, {"state": "the surface after the step", "is": "a minimum", "bonded_neighbours_Å": {"Ga101": "O110 1.74, O99 1.83, O111 1.92, Br121 2.68", "Ga103": "O112 1.74, O115 1.82, O97 1.84", "O111": "Ga104 1.86, Ga101 1.92, Ga85 2.12"}, "bader_charges_e": {"Ga101": 1.76, "Ga103": 1.8, "O111": -1.24}, "gap_eV": {"r²SCAN+rVV10": 1.88, "HSE06-D3(BJ)": 3.05}, "band_edges_from_the_vacuum_eV": {"r²SCAN+rVV10": {"highest_filled": -6.3, "lowest_empty": -4.43}, "HSE06-D3(BJ)": {"highest_filled": -7.1, "lowest_empty": -4.05}}, "dipole_e_Å": 0.08, "other_bonds_since_the_reactants": "Ga85–O111 and Ga101–Br121 formed"}, {"state": "the leaving gas", "is": "a molecule of H₂O", "lengths_Å": {"O113–H124": 0.96}, "stiff_vibrations_per_cm": [1635, 3782, 3885], "bonded_neighbours_Å": {"O113": "H124 0.96, H122 0.96", "H124": "O113 0.96"}, "bader_charges_e": {"O113": -1.23, "H124": 0.61}, "homo_lumo_gap_eV": {"r²SCAN+rVV10": 7.19, "HSE06-D3(BJ)": 7.96}}]}, "structures": {"about": "Positions in Å of the reacting groups and the atoms that hold them, with the vacuum along +z. The minima and saddles are r²SCAN+rVV10's. The slab is periodic in its plane, so two bonded atoms may be printed a cell apart.", "the path's start": "Ga85 4.49 -1.85 12.30; O97 1.58 -0.03 12.20; O99 4.27 0.07 12.38; Ga101 4.68 1.03 13.93; Ga103 1.48 -1.38 13.45; Ga104 7.51 -1.15 13.73; O110 5.95 2.21 13.68; O111 5.81 -1.94 13.83; O112 -0.11 -1.97 13.80; O113 4.60 -0.20 15.29; O115 3.05 -2.25 13.76; Br121 2.97 2.57 15.08; H122 4.86 0.18 16.14; H124 5.31 -1.51 14.58", "the saddle": "Ga85 4.55 -1.86 12.33; O97 1.54 -0.05 12.20; O99 4.16 0.03 12.30; Ga101 4.82 0.71 13.86; Ga103 1.45 -1.42 13.43; Ga104 7.49 -1.09 13.73; O110 6.06 1.93 13.81; O111 5.70 -1.46 13.89; O112 -0.14 -2.00 13.79; O113 4.33 -0.28 15.52; O115 3.03 -2.25 13.80; Br121 3.05 2.47 15.02; H122 4.76 0.09 16.30; H124 4.88 -1.08 15.16", "the path's end": "Ga85 4.49 -1.89 12.25; O97 1.55 -0.03 12.19; O99 4.17 -0.02 12.19; Ga101 5.03 0.41 13.76; Ga103 1.47 -1.37 13.45; Ga104 7.51 -1.10 13.76; O110 5.91 1.92 13.77; O111 5.68 -1.36 13.92; O112 -0.12 -1.97 13.80; O113 3.50 0.33 15.02; O115 3.03 -2.26 13.79; Br121 2.94 3.29 15.65; H122 3.25 1.24 15.36; H124 3.62 -0.29 15.76"}, "notes_on_the_results": {"doubts": ["The path's start lies 0.80 eV above the surface before the step. No path up to it was converged, so a higher saddle may lie there.", "By the path's start O111 and O113 have already moved by over 1 Å, with Ga85–O111 and Ga101–Br121 formed, and Ga101–O111 and Ga103–O113 parted. No saddle was located for that, and one may lie higher."]}, "run_times": ["search for the lowest product with the learned potential PET-MAD and D3(BJ), 3 runs (122 to 124 atoms): 197 to 372 s each on 16 vCPUs (AMD EPYC, Intel Xeon).", "r²SCAN+rVV10 relaxation in VASP, with the learned potential PET-MAD choosing the steps, 12 runs (120 to 124 atoms): 695 to 1,831 s each on 32 vCPUs (AMD EPYC, Intel Xeon).", "r²SCAN+rVV10 single point in VASP, after a rough start in RPBE, 17 runs (120 to 124 atoms): 491 to 22,723 s each on 32 vCPUs (AMD EPYC, Intel Xeon).", "r²SCAN+rVV10 relaxation of a molecule in VASP, with the learned potential PET-MAD choosing the steps, 2 runs (2 to 3 atoms): 61 to 118 s each on 8 vCPUs (AMD EPYC).", "r²SCAN+rVV10 single point of a molecule in VASP, after a rough start in RPBE, 2 runs (2 to 3 atoms): 95 to 117 s each on 8 vCPUs (AMD EPYC).", "relaxations with the learned potential PET-MAD and D3(BJ), 3 runs (121 to 124 atoms): 235 to 737 s each on 8 vCPUs (AMD EPYC, Intel Xeon).", "search for the step's paths with the learned potential PET-MAD and D3(BJ) (124 atoms): 1,702 s on 16 vCPUs (Intel Xeon).", "starts for a second search with the learned potential PET-MAD and D3(BJ) (124 atoms): 386 s on 8 vCPUs (AMD EPYC).", "searches for saddles and their ends with a learned potential, and not DFT (124 atoms): 26 s on one shared H100.", "single points on a second search's paths with the learned potential PET-MAD and D3(BJ) (124 atoms): 100 s on 4 vCPUs (AMD EPYC).", "r²SCAN+rVV10 search for saddles and their ends in VASP, with the learned potential PET-MAD choosing the steps (124 atoms): 33,674 s on 32 vCPUs (Intel Xeon).", "first guesses at the step's saddles with the learned potential PET-MAD and D3(BJ) (124 atoms): 401 s on 16 vCPUs (AMD EPYC).", "relaxations with a learned potential, and not DFT (121 atoms): 15 s on one shared H100.", "checks of the proposed structures with the learned potential PET-MAD and D3(BJ) (124 atoms): 39 s on 8 vCPUs (Intel Xeon).", "rev-vdW-DF2 single point of a molecule in VASP, after a rough start in RPBE (3 atoms): 31 s on 8 vCPUs (Intel Xeon).", "RPBE single point of a molecule in VASP, after a rough start in RPBE (3 atoms): 14 s on 8 vCPUs (Intel Xeon).", "HSE06-D3(BJ) single point of a molecule in VASP, after a rough start in RPBE (3 atoms): 29 s on 8 vCPUs (AMD EPYC).", "rev-vdW-DF2 single point in VASP, after a rough start in RPBE, 4 runs (121 to 124 atoms): 471 to 566 s each on 16 vCPUs (AMD EPYC, Intel Xeon).", "RPBE single point in VASP, after a rough start in RPBE, 4 runs (121 to 124 atoms): 360 to 452 s each on 16 vCPUs (AMD EPYC, Intel Xeon).", "HSE06-D3(BJ) single point in VASP, after a rough start in RPBE, 4 runs (121 to 124 atoms): 994 to 1,706 s each on 32 vCPUs (AMD EPYC, Intel Xeon).", "r²SCAN+rVV10 force constants by finite differences in VASP, 4 runs (121 to 124 atoms): 6,631 to 13,956 s each on 32 vCPUs (AMD EPYC, Intel Xeon).", "r²SCAN+rVV10 force constants by finite differences in VASP (3 atoms): 405 s on 8 vCPUs (AMD EPYC)."]}